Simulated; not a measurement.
{"formula": "MnCo", "space_group": "Pm-3m", "property": "magnetic ground state among collinear orders", "method": {"name": "r²SCAN", "program": "dft", "known_error": "On metals of V to Ni other than oxides and halides in our tests, it told rightly whether a magnet has a net moment or is an antiferromagnet in 82 of 96, made strong magnets' net moments 14% too large on average, and gave moments to 13 of 22 that have no magnetic order. Its competing phases and elements may have used any of our builds. Put on one zero, their energies agreed within 0.13 meV per atom in nine of ten, but about one magnetic run in fifty ended in another state."}, "notes": ["The moments are spins alone, and a site's is that within a sphere whose radius is about 0.4 of its atom's shortest bond.", "The polarisation is averaged over about 0.1 eV.", "Moments that are too large can reverse the polarisation's sign, as they do in iron.", "r²SCAN puts the magnetic metals Cr, Fe and Co too low in energy beside many of their compounds, so one that has been made can seem unstable, most of all where that element is among its competing phases.", "In our tests r²SCAN made most magnetic metals' net moments too large, a few by over half. A weak moment can be several times too large, and even a large one may not be real.", "r²SCAN's large moments on Mn made several metals' volumes over 5% too large in our tests."], "caution": "Some of these results are doubtful; see the notes after them.", "structure": {"cell": {"a": 2.841}, "sites": [["Mn", "1a", 0, 0, 0], ["Co", "1b", 0.5, 0.5, 0.5]], "relaxed_in": "r²SCAN", "starting_structure": "a calculated one from the Materials Project"}, "values": {"magnetic_order": "ferromagnetic", "kind_of_order_is_decided_in_this_method": true, "net_moment_μB_per_formula_unit": 4.04, "magnetisation_T": 2.05, "site_moments_μB": {"Mn": 3.02, "Co": 1.15}, "spin_polarisation_at_fermi_level_percent": 85, "list_of_orders": [{"order": "parallel spins", "energy_meV_per_magnetic_atom": 0}, {"order": "spins opposed in 1/4 of the Co–Mn pairs at 2.46 Å and 1/3 of the Mn–Mn pairs at 2.84 Å (1.5 μB on Co)", "energy_meV_per_magnetic_atom": 80}, {"order": "spins opposed in 3/8 of the Co–Mn pairs at 2.46 Å and half of the Mn–Mn pairs at 2.84 Å", "energy_meV_per_magnetic_atom": 152}]}, "ground_state": {"method": "r²SCAN", "program": "dft", "energy_above_hull_meV_per_atom": 71}, "notes_on_the_results": {"notes": ["By their coarse meshes of k-points, the list's energies can be several meV off.", "This is the lowest state found from ten collinear starts. The list's distances and energies, per Mn or Co atom, are from rougher runs with fewer k-points, on the structure relaxed from parallel spins. With the two compared states relaxed and with the full k-points, the best other state lies 48 meV per Mn or Co atom higher. The best other state turns over less often than the simplest orders do, as with two layers up and two down, or unevenly, as with one spin in four. Against parallel spins, the lowest of the simplest lies at +168 meV per Mn or Co atom with the full k-points. The list leaves out further states, from +193 up.", "The best other state, which lay at +80 meV per Mn or Co atom in the rougher runs, has relaxed into a structure that differs from the ground state's by a strain of up to 6.0% and shifts of up to 0.05 Å. A start with parallel spins that is relaxed from there reaches no clearly lower form."]}}